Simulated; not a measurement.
{"formula": "Sr2CaWO6", "space_group": "P2_1/c", "property": "an insulator's band gap by Slater's half-occupation idea, a semilocal stand-in for GW", "method": {"name": "the DFT-1/2 method, starting from the crystal as relaxed in r²SCAN", "program": "VASP 6.6.1; Quantum ESPRESSO 7.5 for the free atoms' tabulated potentials", "run_in": "PBEsol-1/2", "in_general": "Ferreira, Marques and Teles's method (2008) adds to PBEsol the change in an atom's potential on losing half an electron, cut off to give the widest gap. It is self-consistent, without spin–orbit coupling. Against Tran and Blaha's measured gaps (2017), ours average 0.3 eV too wide for 32 semiconductors (at worst 1.0), and too narrow for five wide-gap oxides (0.5), seven wide-gap halides (1.0), and copper(I) oxide and halides (0.9). Quantum ESPRESSO's atomic code gives that change in the potential, and VASP the levels. Our own scripts trim the change, add it to the PAW data, choose the shells and radii, and find the band edges.", "caveats": ["Its base functional and its rule for d shells were kept here partly because the alternatives overshot measured gaps further, and this crystal may have been among those compared."]}, "values": {"band_gap_in_PBEsol-1/2_in_eV": 4.82, "excess_of_the_least_direct_gap_over_the_band_gap_in_PBEsol-1/2_in_eV": 0.06}, "structure": {"cell": {"a": 5.759, "b": 5.876, "c": 10.026, "beta": 125.22}, "sites": [["Sr", "4e", 0.2391, 0.0426, 0.7485], ["Ca", "2a", 0, 0, 0], ["W", "2d", 0.5, 0, 0.5], ["O", "4e", 0.1918, 0.1874, 0.4602], ["O", "4e", 0.2691, 0.7325, 0.4524], ["O", "4e", 0.3557, 0.0271, 0.2733]], "relaxed_in": "r²SCAN", "starting_structure": "a measured one from the Crystallography Open Database"}, "notes_on_the_results": {"notes": ["Band gap in PBEsol-1/2, by VASP, on the structure that r²SCAN gave: 4.82 eV, indirect, from the zone-boundary point k = (0, 0.5, 0.5) to Γ. The least direct gap is 4.88 eV, at Γ. Here k is in the reciprocal axes of the conventional cell.", "In plain PBEsol, the valence top's projection on the atoms' orbitals is 94% O p. Half an electron was taken from O 2p.", "The radius was scanned on a coarser k-mesh, where plain PBEsol gives a gap of 3.16 eV. With O 2p's potential cut off at 1.24, 1.45 and 1.70 Å, the gap is 4.67, 4.83 and 4.48 eV, so 1.41 Å was taken, at the peak of a curve through those.", "With the correction, the projection is 96% O p at the valence top, and 75% W d and 14% O p at the conduction bottom.", "Band gap in r²SCAN itself, by our DFT code in the ground state: 3.59 eV, indirect, from a point near k = (0.02, 0.37, 0.22) to Γ."]}, "run_times": {"this_calculation": ["VASP, PBEsol-1/2 ground state and band-edge search, with the coarser runs that choose the correction (20 atoms, 36 k-points): 16 min on 16 vCPUs (AMD EPYC)."]}}